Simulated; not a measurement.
{"molecule": "BHI2", "what": "The cross section and rate for the ionisation of diiodoborane by electrons, with its polarisability, in the gas", "formula": "HBI2", "about": "Each species is calculated as one molecule in vacuum, in its lowest form found. Molecules are chosen to fill series, and some have never been made.", "series": ["The ions of MHI2, in the gas", "The ions of BI2X, in the gas", "The ions of BHX2, in the gas", "The ions of BH₃₋ₙIₙ, in the gas", "The ions of BHIₙ, in the gas"], "method": {"structure": "The lowest form found of the neutral, a singlet, from starts that the learned potential OrbMol-v2 proposed. It was relaxed in ωB97X-D3(BJ), in PySCF.", "cross_section": "The binary-encounter-Bethe (BEB) model of Kim and Rudd (Phys. Rev. A 50, 3954), a formula with no fitted constant, on the binding and kinetic energies of Hartree–Fock orbitals from PySCF 2.15.1. Those are in def2-TZVP. The level with the largest share (92%) of the orbital that ωB97X-D3(BJ)'s ion lacks is moved to ωB97M-V's vertical ionisation energy, as is any that lies above that, and the others keep Hartree–Fock's energies, which are often too deep. The rates depend strongly on those levels, so they're rougher than the peak. It's the total over all the ions that a collision gives, but leaves out excitation followed by autoionisation. Orbitals of like energies are listed together. Atoms beyond Ne have that basis uncontracted, and SBKJC core potentials, after Huo and Kim (Chem. Phys. Lett. 319, 576). Ionisation from those cores is left out.", "on_G₀W₀'s_levels": "The same sum, on ωB97X-D3(BJ)'s orbitals in that basis, with their binding energies from PySCF's G₀W₀ (density-fitted, by analytic continuation), and with no level moved. Each estimates a band of the photoelectron spectrum, without spin–orbit coupling, though beyond about 20 eV a real band often breaks up into satellites. Levels that DFT puts deeper than 40 eV only keep DFT's energies, and are marked so. A level's make-up is Löwdin's, in the free atoms' orbitals.", "dipole_and_polarisability": "ωB97M-V without its VV10 term, in PySCF, with all electrons in x2c-TZVPPall and diffuse functions. The polarisability is the electronic part alone, from the dipole in small static fields."}, "checks_against_measurements": ["On 13 measured peak cross sections of main-group molecules (etchants, CO2 and halides of Si, Ga, Ge and Sn), BEB on Hartree–Fock's levels is off by a mean of 1.54 Å² (20.6%), and it misses the limits that were set beforehand (20% in values, 50% in their differences, and 85% of those with the right sign). Its mean signed error is -9.8%, and its largest is 3.71 Å². Its differences between related molecules are 38% off, and 10 of the 11 that are clearly not zero have the right sign. On those 13, BEB on G₀W₀'s levels is off by 22.7%, and misses the limits too. On 7 more (alcohols, oxides of nitrogen and C2H2), which are too few to judge, the two are off by 12.5% and 20.6%, or 16.1% and 19.5% with a rough value for SiMe4.", "The rates, and the cross sections away from the peak, aren't checked.", "On 240 measured photoelectron bands up to 20 eV, of 50 small closed-shell molecules with no metal (matched in order), G₀W₀ is off by a mean of 0.24 eV (1.6%) and at most 1.0 eV, which passes the limit of 3% that was set beforehand. On 58 measured first bands of closed shells, many with heavy atoms, G₀W₀ is off by a mean of 0.15 eV (1.3%) and at most 0.5 eV, which passes the limit of 3% that was set beforehand. Radicals' aren't checked.", "On 16 measured polarisabilities (of hydrides, halides, three metallocenes and OsO4), ωB97M-V is off by a mean of 0.31 Å³ (3.6%), which passes the limit of 6% that was set beforehand, as do its trends. It had no case like this one, so this counts as unchecked."], "vertical_ionisation_energy_eV": {"ωB97M-V": 9.57, "PBE0-D3(BJ)": 9.33, "r²SCAN-D4": 9.23, "B2GP-PLYP-D3(BJ)": 9.49, "CCSD(T)": 9.54}, "Hartree–Fock_orbitals_[binding_eV,kinetic_eV,electrons]": [[10.0, 14.3, 2, "moved to the ionisation energy"], [10.4, 13.9, 4], [11.5, 12.2, 2], [12.8, 16.6, 2], [14.3, 17.0, 2], [18.2, 21.5, 2], [24.6, 11.1, 2], [25.9, 12.1, 2], [209.9, 296.9, 2]], "BEB_cross_section_Å²": {"10 eV": 0.0934, "12 eV": 1.21, "15 eV": 3.51, "20 eV": 6.74, "30 eV": 10.4, "50 eV": 12.4, "70 eV": 12.2, "100 eV": 11.2, "200 eV": 8.13, "500 eV": 4.46, "1000 eV": 2.63}, "its_peak": {"eV": 56, "Å²": 12.5}, "BEB_rate_coefficient_for_Maxwellian_electrons_m³_per_s": {"kT = 2 eV": {"value": 5.8e-16, "with_the_methods'_highest_and_lowest_ionisation_energies": [5.8e-16, 6.4e-16]}, "kT = 3 eV": {"value": 4.3e-15, "with_the_methods'_highest_and_lowest_ionisation_energies": [4.3e-15, 4.6e-15]}, "kT = 5 eV": {"value": 2.5e-14, "with_the_methods'_highest_and_lowest_ionisation_energies": [2.5e-14, 2.6e-14]}, "kT = 10 eV": {"value": 1.1e-13, "with_the_methods'_highest_and_lowest_ionisation_energies": [1.1e-13, 1.1e-13]}}, "on_G₀W₀'s_levels": {"G₀W₀_levels_[binding_eV,kinetic_eV,electrons,make-up]": [[9.8, 14.5, 2, "100% I 5p"], [10.1, 14.2, 4, "95% I 5p"], [11.2, 12.6, 2, "77% I 5p, 21% B 2p"], [12.4, 16.8, 2, "70% I 5p, 20% B 2p"], [13.4, 17.0, 2, "42% I 5p, 32% B 2p"], [16.7, 22.3, 2, "30% B 2s, 24% H 1s"], [21.4, 11.3, 2, "79% I 5s, 20% B 2p"], [22.3, 12.2, 2, "72% I 5s"], [189.2, 296.5, 2, "100% B 1s", "DFT's"]], "BEB_cross_section_Å²": {"10 eV": 0.0446, "12 eV": 1.31, "15 eV": 3.8, "20 eV": 7.21, "30 eV": 11.1, "50 eV": 13.2, "70 eV": 13.0, "100 eV": 11.9, "200 eV": 8.58, "500 eV": 4.69, "1000 eV": 2.76}, "its_peak": {"eV": 55, "Å²": 13.3}, "BEB_rate_coefficient_for_Maxwellian_electrons_m³_per_s": {"kT = 2 eV": 6.3e-16, "kT = 3 eV": 4.7e-15, "kT = 5 eV": 2.7e-14, "kT = 10 eV": 1.2e-13}, "agreement": "Its first level, at 9.78 eV, is within 1% of ωB97M-V's vertical ionisation energy without its spin–orbit shift. Its peak is 6% above that on Hartree–Fock's levels, and its rate at kT = 3 eV is 8% above theirs."}, "in_ωB97M-V": {"dipole_moment_D": 0.19, "mean_polarisability_Å³": 12.6}, "atoms_in_ωB97X-D3(BJ)_Å": "B 0.000 0.000 0.000; H -0.428 0.374 -1.039; I -1.299 -0.221 1.626; I 2.043 -0.421 0.177", "run_times": ["ωB97X-D3(BJ) relaxations of a neutral species, with its vibrations, and its single points in four functionals and with spin–orbit coupling, and its ions at that structure, its Hartree–Fock orbitals and its dipole in small fields, in PySCF (4 atoms): 317 s on 4 vCPUs (AMD EPYC).", "ωB97X-D3(BJ) single points of a neutral and its cation, with the neutral's Hartree–Fock orbitals and G0W0 levels, in PySCF (4 atoms): 21 s on 4 vCPUs (AMD EPYC)."]}